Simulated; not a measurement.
{"formula": "Sc4Bi2O", "space_group": "I4/mmm", "property": "orbital make-up of the electronic states", "method": {"name": "r²SCAN, with Löwdin's projections of the states", "program": "our DFT code", "known_error": "In our tests on 61 crystals, our DFT code and VASP agreed within 0.05 eV on a centre and 1 point on a share nine times in ten, but another choice of orbitals often changes a share by 10 to 60% of itself, and typically moves a centre by 0.1 eV, or by 0.3 for an early metal's d and 0.7 for a metal's p."}, "notes": ["Our DFT code projects the states on free atoms' orbitals, made orthogonal by Löwdin's method, and our own script averages over energy, so counts and shares are approximate.", "A shell's centre is the mean energy of the middle 80% of its filled states, over all its element's atoms, and its marks are the means around their 10% and 90% points. Its count includes its share of the bonds, so a formally empty shell has one too.", "What a shell has below the lowest energy that is counted, as in the 2s bands of N, O and F, is left out, so its count can be short.", "Energies are from the Fermi level, and states are counted down to −12 eV, or −17 for Bi 6s. A shell may have gaps between its marks, so its centre is a mean and needn't be a level. Weight in a distant band can pull a mark far out, and the centre too.", "Densities of states are of both spins, and are converged to about 5%, except beside narrow peaks and in dips. Those at the Fermi level are averaged over about 0.1 eV, so beside a steep edge they take in its tail.", "The rest of the states lies in shells that aren't named, such as most elements' outer s, or in no orbital, as between the atoms. Most metals' empty p shells aren't projected on, so their neighbours' counts and shares take in part of that weight.", "The d shell of Sc is wide enough to take in part of the neighbours' states, so its weight in the filled states and at the Fermi level can be too high.", "These states are calculated without spin–orbit coupling, which would split Bi 6p."], "structure": {"cell": {"a": 4.22, "c": 16.584}, "sites": [["Sc", "4c", 0, 0.5, 0], ["Sc", "4e", 0, 0, 0.1813], ["Bi", "4e", 0, 0, 0.3619], ["O", "2a", 0, 0, 0]], "relaxed_in": "r²SCAN", "starting_structure": "a calculated one from the Alexandria database"}, "values": {"filled_shells": {"Sc 3d": {"electrons_per_atom": 1.9, "centre_eV": -2.09, "lower_mark_eV": -6.5, "upper_mark_eV": -0.2}, "Bi 6s": {"electrons_per_atom": 1.6, "centre_eV": -11.87, "lower_mark_eV": -12.3, "upper_mark_eV": -10.9}, "Bi 6p": {"electrons_per_atom": 4.0, "centre_eV": -3.44, "lower_mark_eV": -4.8, "upper_mark_eV": -2.2}, "O 2p": {"electrons_per_atom": 4.9, "centre_eV": -6.45, "lower_mark_eV": -7.3, "upper_mark_eV": -5.3}}, "states_at_the_fermi_level_per_eV_per_atom": 0.52, "mean_states_per_eV_per_atom_in_ranges_from_the_fermi_level": {"−1.5 to 0 eV": 0.38, "−0.3 to 0 eV": 0.55, "0 to 0.3 eV": 0.53, "0 to 1.5 eV": 1.01}, "shares_at_the_fermi_level_percent": {"Sc 3d": 88, "Bi 6p": 2, "O 2p": 1, "the rest": 9}, "states_at_the_fermi_level_per_eV_per_atom_of_its_element": {"Sc 3d": 0.8, "Bi 6s": 0.003, "Bi 6p": 0.04, "O 2p": 0.036}}, "ground_state": {"method": "r²SCAN", "program": "our DFT code", "energy_above_hull_meV_per_atom": 104, "magnetic_order": "none"}, "notes_on_the_results": {"notes": ["Within 1.5 eV of the Fermi level the density of states, per eV and atom and averaged over about 0.1 eV, is highest (1.60) at the upper end of that range. Unaveraged, it is under 0.002, as in a gap or a very light band, from about −1.27 to −1.07 eV."]}, "run_times": {"this_property": ["Our DFT code, r²SCAN single point with density of states (7 atoms, 9×9×9 k-mesh, 16×16×16 k-mesh for the density of states): 18 s on 16 vCPUs (AMD EPYC)."]}}